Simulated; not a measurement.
{"formula": "AuCrTe2", "space_group": "R-3m", "property": "orbital make-up of the electronic states", "method": {"name": "r²SCAN+rVV10, with Löwdin's projections of the states", "program": "our DFT code", "known_error": "In our tests on 61 crystals, our DFT code and VASP agreed within 0.05 eV on a centre and 1 point on a share nine times in ten, but another choice of orbitals often changes a share by 10 to 60% of itself, and typically moves a centre by 0.1 eV, or by 0.3 for an early metal's d and 0.7 for a metal's p."}, "notes": ["Our DFT code projects the states on free atoms' orbitals, made orthogonal by Löwdin's method, and our own script averages over energy, so counts and shares are approximate.", "A shell's centre is the mean energy of the middle 80% of its filled states, over all its element's atoms, and its marks are the means around their 10% and 90% points. Its count includes its share of the bonds, so a formally empty shell has one too.", "Energies are from the valence-band top, and states are counted down to −12 eV, or −17 for Cr 3d, Te 5s and Te 5p. A shell may have gaps between its marks, so its centre is a mean and needn't be a level. Weight in a distant band can pull a mark far out, and the centre too.", "The shares of the highest filled and the lowest empty state are means over any states that are degenerate with them. Those within 0.3 eV can differ, since a flatter band nearby can outweigh that state.", "The rest of the states lies in shells that aren't named, such as most elements' outer s, or in no orbital, as between the atoms. Most metals' empty p shells aren't projected on, so their neighbours' counts and shares take in part of that weight.", "These states are calculated without spin–orbit coupling, which would split Au 5d and Te 5p, and could mix or swap the make-up of the band edges.", "The remaining notes are on the crystal's structure and ground state.", "r²SCAN+rVV10 can choose the wrong magnetic order, or give one to a crystal that really has none."], "caution": "The crystal's structure or ground state is in some doubt; see the notes after the results.", "values": {"filled_shells": {"Au 5d": {"electrons_per_atom": 9.7, "centre_eV": -3.88, "lower_mark_eV": -5.3, "upper_mark_eV": -2.8}, "Cr 3d": {"electrons_per_atom": 4.9, "centre_eV": -2.81, "lower_mark_eV": -4.9, "upper_mark_eV": -1.9}, "Te 5s": {"electrons_per_atom": 1.8, "centre_eV": -12.01, "lower_mark_eV": -12.8, "upper_mark_eV": -9.5}, "Te 5p": {"electrons_per_atom": 4.5, "centre_eV": -3.53, "lower_mark_eV": -6.0, "upper_mark_eV": -1.6}}, "shares_within_0.3_eV_of_the_valence_band_top_percent": {"Te 5p": 86, "Au 5d": 6, "Cr 3d": 4, "the rest": 4}, "shares_within_0.3_eV_of_the_conduction_band_bottom_percent": {"Cr 3d": 50, "Te 5p": 24, "Te 5s": 9, "Au 5d": 2, "the rest": 15}, "shares_of_the_highest_filled_state_percent": {"Te 5p": 90, "Au 5d": 7, "the rest": 3}, "shares_of_the_lowest_empty_state_percent": {"Cr 3d": 58, "Te 5p": 14, "Te 5s": 11, "Au 5d": 2, "the rest": 15}}, "structure": {"cell": {"a": 4.002, "c": 24.02}, "sites": [["Au", "3a", 0, 0, 0], ["Cr", "3b", 0, 0, 0.5], ["Te", "6c", 0, 0, 0.1069]], "relaxed_in": "r²SCAN+rVV10", "starting_structure": "a calculated one from the Alexandria database"}, "ground_state": {"method": "r²SCAN+rVV10", "program": "our DFT code", "energy_above_hull_meV_per_atom": 83, "magnetic_order": "antiferromagnetic", "kind_of_order_is_decided_in_this_method": false}, "notes_on_the_results": {"notes": ["The remaining notes are on the crystal's structure and ground state.", "The magnetic order is undecided, since the lowest states are too close to rank with confidence.", "Calculated moments can open a gap as narrow as this crystal's in one that is really a metal, as r²SCAN's do in TaSe₂, though a real gap may also be wider."]}, "run_times": {"this_property": ["Our DFT code, r²SCAN+rVV10 single point with density of states (8 atoms, 10×10×10 k-mesh, 16×16×16 k-mesh for the density of states, spin-polarised): 2.5 min on 16 vCPUs (AMD EPYC)."]}}